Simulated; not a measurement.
{"formula": "Ag6CuSe4", "space_group": "I-42m", "property": "relaxed structure and formation energy", "method": {"name": "r²SCAN", "program": "dft", "known_error": "On compounds other than oxides and halides in our tests, it missed measured formation enthalpies by 0.06 eV per atom and volumes by 1.6% on average. Its competing phases and elements may have used any of our builds. Put on one zero, their energies agreed within 0.13 meV per atom in nine of ten, but about one magnetic run in fifty ended in another state."}, "notes": ["A learned potential took the relaxation's first steps, and DFT finished it. No distortion of lower symmetry was looked for, except any that an order of spins or orbitals brings, so the crystal may be unstable against one.", "The hull is built from a list of measured and predicted phases of these elements, in the same method. Most of those were relaxed by a learned potential and then loosely by DFT, which in a few left the potential's cell as it was.", "In our tests the cohesive energies of 22 transition metals missed by 0.4 eV per atom on average, and a compound carries its elements' errors in proportion.", "The states at the Fermi level are averaged over about 0.1 eV.", "A label such as Ag1 counts that element's sites, in the structure's order.", "The formation energy is relative to fcc Ag, fcc Cu and trigonal Se.", "Our list of phases has no other structure of this formula, so none was compared."], "values": {"formation_energy_eV_per_atom": -0.088, "energy_above_hull_meV_per_atom": 57, "cohesive_energy_eV_per_atom": 2.93, "band_gap_eV": 0.0, "states_at_fermi_level_per_eV_per_atom": 0.3, "unenhanced_sommerfeld_coefficient_mJ_per_K2_per_mol_of_atoms": 0.72, "density_g_per_cm3": 7.8, "volume_Å3_per_atom": 19.87, "magnetic_order": "none", "dimensions_of_bonding": 3, "is_polar": false, "nearest_neighbours_Å": {"Cu–Se": 2.65, "Ag–Se": 2.74}, "neighbours": {"Ag1": "4 Se at 2.74 Å, 2 Cu at 2.83 Å and 4 Ag at 2.92 Å [AgSe₄ tetrahedron, angles 94 to 122°]", "Ag2": "5 Se (2 at 2.81, 1 at 2.84 and 2 at 2.89 Å), 2 Ag at 2.92 Å and 1 Cu at 3.04 Å", "Cu": "4 Se at 2.65 Å and 8 Ag (4 at 2.83 and 4 at 3.04 Å) [CuSe₄ tetrahedron, angles 91 to 120°]", "Se": "1 Cu at 2.65 Å and 7 Ag at 2.74 to 2.89 Å"}, "lowest_mixture_of_other_formulas": [{"formula": "Ag2Se", "space_group": "P2_12_12_1", "share_of_atoms": 0.818, "formation_energy_eV_per_atom": -0.132, "structure_is_from": "the Materials Project"}, {"formula": "CuSe", "space_group": "P-3m1", "share_of_atoms": 0.182, "formation_energy_eV_per_atom": -0.203, "structure_is_from": "our own calculations"}], "energy_above_that_mixture_meV_per_atom": 57}, "structure": {"cell": {"a": 5.66, "c": 13.645}, "sites": [["Ag", "4c", 0, 0.5, 0], ["Ag", "8i", 0.2281, 0.2281, 0.3449], ["Cu", "2a", 0, 0, 0], ["Se", "8i", 0.2355, 0.2355, 0.1368]], "relaxed_in": "r²SCAN", "before_relaxation": {"source": "a calculated one from the Alexandria database", "space_group": "I-42m", "cell": {"a": 5.717, "c": 13.753}, "sites": [["Ag", "4c", 0, 0.5, 0], ["Ag", "8i", 0.2314, 0.2314, 0.3436], ["Cu", "2a", 0, 0, 0], ["Se", "8i", 0.2376, 0.2376, 0.1369]]}}, "notes_on_the_results": {"notes": ["Through its 4 Se, Ag1 shares edges with 4 Ag and 2 Cu, and corners with 16 Ag (Ag–Se–Ag 94 to 133°). Through its 5 Se, Ag2 shares edges with 10 Ag and 1 Cu, and corners with 10 Ag (Ag–Se–Ag 120 to 167°) and 3 Cu. Through its 4 Se, Cu shares edges with 8 Ag, and corners with 12 Ag.", "No lower state came from starting with parallel spins."]}, "run_times": {"relaxation_and_ground_state": ["The learned potential PET-MAD, first guess at the structure, which DFT may not use (11 atoms): 15 s on 4 vCPUs (AMD EPYC).", "r²SCAN single point, 5 runs (11 atoms): from 17 s (147 k-points, light settings) to 44 s (392 k-points) on 4 vCPUs (Intel Xeon), summing to 2.4 min.", "r²SCAN relaxation (11 atoms, 200 k-points, 4 steps): 13 s on 16 vCPUs (Intel Xeon).", "r²SCAN single point with band energies (11 atoms, 200 k-points, bands at 111 k-points): 8 s on 16 vCPUs (AMD EPYC).", "Together these used 16 vCPU-minutes."]}}